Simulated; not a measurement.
{"material": "amorphous SiO₂/largely crystalline HfO₂ with an oxide layer of 75% Tb and 25% P", "family": "dipole layers between amorphous silica and largely crystalline hafnia", "design": {"dopant": "Tb", "codopant": "P", "share": 25}, "added_cations_1e14_per_cm2": {"P": 1.81, "Tb": 5.44}, "method": "Learned potentials made this structure. NEP89 quenched the two films, and PET-MAD relaxed them, and then, with every mass set to 25 u, melted the middle of the stack at 5000 K, held it at 3200 K for 4.5 ps, cooled it to 1400 K in 9 ps and then to 100 K, and relaxed it. r²SCAN in our DFT code at 500 eV (PAW, Γ point, dipole correction) then relaxed it for up to 12 steps, towards 0.12 eV/Å. Atoms tagged 0 stayed where the potentials put them, and those tagged 2 moved as one body. The undoped stacks' and crystalline oxides' values were calculated beforehand in our DFT code, with the same PAW files. A threshold shift is the vacuum step of a blank, which is the same stack with a layer of HfO₂, less this stack's. The learned potential is poor for open 4f shells, so it melted Y in place of Tb, and only the DFT relaxation tells the two apart. There Tb is trivalent, with its 4f electrons held in the core, so their levels are left out of the gap. In trials with P alone, no chain of bonds joined the silica to the hafnia in 3 of 16 cells. The shift of such a cell is that of two separate faces with the oxide between them, and not of a bonded gate stack.", "check_against_measurements": "This method missed its check: for six elements, differences between mean shifts were 0.32 V off, where 0.25 was allowed and predicting no change gives 0.44. That supports a large change's direction, and not its size. The other quantities are unchecked. No measured shift was compared for P. No measured shift was compared for Tb.", "limits": "There is no silicon channel, gate metal or fixed charge, and the layer was put at the interface by hand. The potentials have no explicit long-range electrostatics. PET-MAD's energies favour large dipoles more than r²SCAN's do, so it probably exaggerates differences between layers. The slab's free faces can set its gap. The melt's height is fixed by an assumed volume for each oxide, which the added thickness mostly repeats.", "note": "This is one small glass. Its step scatters from glass to glass by 0.6 to 1.2 V, depending on the layer, so only the mean of many is a prediction. A state's shares are as our DFT code divides it among the atoms, and another division would give other shares.", "caution": "Some of these results are doubtful; see the notes after them.", "zero_of_the_shifts": "The blank only adds HfO₂ to HfO₂, which should shift nothing, yet its vacuum step lies 0.26 ± 0.05 V from that of the stack with no layer, for an unknown cause. So the zero of these shifts is unsure by about that much, and those from the blank were mostly more negative than the measured ones.", "threshold_shift_of_all_cells_V": {"mean": -0.314, "standard_error": 0.079, "cells": 126, "mean_from_the_stack_with_no_layer": -0.048}, "r2SCAN": {"vacuum_step_hafnia_less_silica_eV": -1.651, "slab_gap_eV": 4.064, "highest_filled_state_shares": {"Si": 0.01, "O": 0.94, "Hf": 0.03, "Tb": 0.02, "P": 0.0}, "lowest_empty_state_shares": {"Si": 0.0, "O": 0.39, "Hf": 0.61, "Tb": 0.0, "P": 0.0}, "threshold_shift_V": 0.403, "largest_force_left_eV_per_angstrom": 0.265, "dopants": {"P": {"effective_coordination_number": 3.94, "oxygen_bond_angstrom": 1.538, "share_of_its_oxygens_on_Si": 0.0, "share_of_its_oxygens_on_Hf": 0.5}, "Tb": {"effective_coordination_number": 5.42, "oxygen_bond_angstrom": 2.295, "share_of_its_oxygens_on_Si": 0.41, "share_of_its_oxygens_on_Hf": 0.59}}, "Si_O_Si_bridges": 43, "oxygens_on_one_Si": 10, "O_O_bonds": 0}, "structure_from_the_learned_potentials": {"cell_angstrom": [10.5, 10.5, 29.0], "elements": "Si O O O O O O Si O Si O O Si O Si Si O O O O O O O Si O Si Si Si O Si O O Si O Si O O O Si Si O O O O O O Si Si O O O O O O Si Si O O O O O Si Si O O O O Si O Si O Si Hf O O Hf O O Hf Hf Hf O O Hf O O Hf O O O O O O Hf Hf O O Hf O O O O O O O O Hf O O Hf O O Hf Hf O O Hf O O O O O O Hf O Hf O O O Hf O O O Hf Hf Hf Hf O O O O O Hf Hf Tb O P O O O O Tb O O O O O Tb O Tb O O P Tb O Tb", "tags": "1110101010101110100110010101011000111110100101100001110011010011010000012111122211122211212122121112111211122212212212112221211112122121212122221111111111111111111111", "positions_angstrom": [[9.778, 5.218, 12.335], [2.584, 10.054, 11.299], [9.802, 3.974, 15.809], [4.388, 4.452, 5.974], [3.723, 4.943, 14.195], [7.135, 4.186, 5.907], [1.158, 1.668, 11.492], [8.097, 5.47, 6.282], [6.438, 10.192, 12.485], [2.338, 1.19, 5.718], [6.565, 1.63, 9.675], [5.652, 2.505, 7.351], [5.31, 8.394, 9.397], [7.456, 6.538, 9.834], [0.019, 5.375, 15.385], [0.326, 8.301, 8.343], [8.123, 8.437, 11.478], [5.387, 7.601, 7.952], [7.51, 8.94, 6.885], [9.14, 1.952, 10.586], [5.74, 5.061, 12.213], [2.685, 3.723, 7.686], [7.8, 0.941, 7.476], [0.142, 2.622, 10.675], [9.202, 10.196, 5.33], [7.607, 2.485, 10.575], [0.176, 9.542, 5.661], [2.709, 4.188, 15.188], [9.549, 5.746, 5.581], [2.695, 1.175, 11.183], [9.763, 6.442, 11.27], [5.148, 8.707, 5.69], [6.307, 1.23, 8.123], [0.181, 9.492, 7.275], [2.608, 8.669, 10.464], [8.285, 4.844, 12.77], [9.432, 8.104, 9.173], [3.798, 8.863, 9.375], [7.354, 5.166, 8.993], [5.132, 10.328, 5.946], [0.015, 3.996, 11.554], [1.743, 5.409, 5.746], [5.978, 4.854, 8.188], [1.591, 5.225, 15.702], [0.517, 6.892, 7.553], [3.146, 1.727, 9.672], [6.837, 4.145, 12.9], [0.481, 6.482, 5.979], [0.49, 7.967, 5.193], [2.345, 2.781, 5.261], [3.814, 0.568, 5.401], [6.476, 9.51, 9.706], [1.35, 8.647, 9.48], [10.478, 5.64, 13.757], [2.765, 4.144, 6.116], [6.256, 7.944, 6.621], [7.691, 3.982, 10.005], [5.491, 7.91, 11.077], [8.501, 5.274, 7.858], [3.63, 1.611, 12.397], [6.557, 0.323, 5.283], [7.849, 10.387, 6.214], [6.672, 9.138, 11.335], [10.084, 6.631, 16.338], [1.267, 0.123, 5.089], [0.832, 2.758, 9.196], [5.297, 0.058, 7.572], [2.272, 2.344, 8.431], [1.971, 1.234, 7.302], [5.749, 4.013, 6.797], [7.004, 6.656, 6.002], [8.745, 7.376, 10.426], [10.025, 2.156, 23.476], [6.982, 0.476, 20.269], [7.138, 3.959, 20.156], [0.832, 5.761, 19.755], [4.65, 4.045, 19.663], [3.627, 3.905, 23.903], [2.184, 7.403, 22.381], [4.775, 5.653, 23.469], [3.083, 3.602, 18.407], [6.903, 1.935, 17.986], [4.769, 7.295, 20.017], [10.023, 5.655, 23.485], [6.025, 5.654, 21.884], [6.067, 0.403, 23.85], [0.659, 1.925, 19.779], [9.974, 0.022, 19.622], [8.875, 7.406, 23.911], [6.854, 9.757, 18.145], [8.878, 0.412, 23.911], [1.713, 8.784, 17.99], [8.876, 3.904, 23.906], [4.773, 9.15, 23.475], [0.881, 9.134, 19.753], [0.774, 9.148, 21.899], [9.364, 1.502, 16.911], [5.353, 0.391, 17.247], [7.291, 5.404, 17.766], [0.818, 3.907, 23.849], [7.326, 7.368, 19.757], [5.038, 1.226, 15.443], [9.281, 2.355, 19.353], [3.302, 9.152, 22.087], [9.789, 5.185, 18.646], [2.34, 5.613, 18.446], [3.397, 7.494, 18.445], [8.554, 2.156, 22.087], [0.818, 0.405, 23.849], [7.44, 7.405, 22.378], [9.39, 8.861, 14.844], [3.626, 7.403, 23.902], [10.025, 9.154, 23.486], [5.966, 5.683, 19.481], [8.553, 9.157, 22.1], [3.299, 5.654, 22.086], [8.473, 0.51, 18.42], [0.781, 2.154, 21.894], [4.397, 1.764, 18.503], [9.096, 1.637, 14.051], [0.773, 5.658, 21.897], [3.305, 2.152, 22.093], [6.067, 3.91, 23.85], [5.94, 2.368, 19.782], [3.627, 0.401, 23.906], [5.966, 8.989, 19.786], [1.556, 2.394, 18.074], [4.384, 9.432, 18.658], [1.705, 3.825, 20.22], [7.441, 0.406, 22.383], [2.082, 7.439, 20.25], [8.552, 5.656, 22.096], [6.066, 7.4, 23.845], [8.756, 6.916, 17.999], [7.438, 3.906, 22.377], [10.461, 1.92, 15.317], [4.773, 2.153, 23.482], [1.93, 0.369, 20.291], [6.027, 2.16, 21.899], [3.727, 3.926, 16.491], [0.817, 7.406, 23.859], [6.028, 9.149, 21.892], [2.189, 3.903, 22.377], [2.19, 0.402, 22.378], [5.439, 5.312, 15.797], [1.185, 0.297, 15.322], [4.034, 8.288, 15.313], [2.733, 7.37, 11.373], [3.054, 7.537, 16.251], [4.88, 9.213, 16.141], [1.952, 2.81, 14.776], [6.989, 1.182, 14.014], [3.148, 9.043, 14.312], [6.551, 3.77, 14.466], [10.106, 7.514, 19.455], [7.001, 2.648, 12.109], [4.881, 6.201, 17.77], [3.157, 0.91, 14.335], [7.587, 7.688, 16.317], [4.25, 6.489, 12.559], [4.955, 7.264, 14.595], [9.235, 9.172, 17.284], [8.336, 8.981, 15.924], [0.895, 8.735, 15.928], [7.426, 10.199, 15.701], [8.616, 3.583, 17.733]]}, "structure_after_r2SCAN": {"cell_angstrom": [10.5, 10.5, 29.0], "elements": "Si O O O O O O Si O Si O O Si O Si Si O O O O O O O Si O Si Si Si O Si O O Si O Si O O O Si Si O O O O O O Si Si O O O O O O Si Si O O O O O Si Si O O O O Si O Si O Si Hf O O Hf O O Hf Hf Hf O O Hf O O Hf O O O O O O Hf Hf O O Hf O O O O O O O O Hf O O Hf O O Hf Hf O O Hf O O O O O O Hf O Hf O O O Hf O O O Hf Hf Hf Hf O O O O O Hf Hf Tb O P O O O O Tb O O O O O Tb O Tb O O P Tb O Tb", "tags": "1110101010101110100110010101011000111110100101100001110011010011010000012111122211122211212122121112111211122212212212112221211112122121212122221111111111111111111111", "positions_angstrom": [[9.88, 5.135, 12.187], [2.704, 9.995, 11.372], [9.88, 3.576, 15.38], [4.388, 4.452, 5.974], [3.727, 4.672, 13.853], [7.135, 4.186, 5.907], [1.207, 1.557, 11.396], [8.097, 5.47, 6.282], [6.264, 10.068, 12.395], [2.338, 1.19, 5.718], [6.555, 1.584, 9.672], [5.652, 2.505, 7.351], [5.264, 8.431, 9.343], [7.473, 6.464, 9.862], [0.144, 4.98, 15.11], [0.326, 8.301, 8.343], [8.084, 8.367, 11.466], [5.387, 7.601, 7.952], [7.51, 8.94, 6.885], [9.185, 1.825, 10.473], [5.903, 4.956, 12.181], [2.685, 3.723, 7.686], [7.8, 0.941, 7.476], [0.169, 2.504, 10.597], [9.202, 10.196, 5.33], [7.677, 2.403, 10.488], [0.176, 9.542, 5.661], [2.832, 3.776, 14.84], [9.549, 5.746, 5.581], [2.77, 1.138, 11.106], [9.814, 6.406, 11.193], [5.148, 8.707, 5.69], [6.307, 1.23, 8.123], [0.181, 9.492, 7.275], [2.614, 8.679, 10.382], [8.432, 4.726, 12.716], [9.427, 8.084, 9.162], [3.78, 8.988, 9.288], [7.367, 5.124, 8.988], [5.132, 10.328, 5.946], [0.075, 3.914, 11.393], [1.743, 5.409, 5.746], [5.978, 4.854, 8.188], [1.685, 4.727, 15.47], [0.517, 6.892, 7.553], [3.187, 1.698, 9.61], [6.995, 4.012, 12.826], [0.481, 6.482, 5.979], [0.49, 7.967, 5.193], [2.345, 2.781, 5.261], [3.814, 0.568, 5.401], [6.482, 9.473, 9.669], [1.306, 8.818, 9.469], [10.705, 5.491, 13.547], [2.765, 4.144, 6.116], [6.256, 7.944, 6.621], [7.763, 3.899, 9.928], [5.437, 7.824, 10.952], [8.501, 5.274, 7.858], [3.744, 1.629, 12.25], [6.557, 0.323, 5.283], [7.849, 10.387, 6.214], [6.623, 9.025, 11.271], [10.154, 6.221, 16.039], [1.267, 0.123, 5.089], [0.833, 2.714, 9.135], [5.297, 0.058, 7.572], [2.272, 2.344, 8.431], [1.971, 1.234, 7.302], [5.749, 4.013, 6.797], [7.004, 6.656, 6.002], [8.75, 7.336, 10.405], [10.001, 1.711, 22.98], [6.955, 0.022, 19.779], [7.137, 3.506, 19.689], [0.8, 5.313, 19.277], [4.644, 3.604, 19.218], [3.603, 3.46, 23.407], [2.16, 6.959, 21.885], [4.751, 5.208, 22.973], [3.079, 3.188, 17.952], [6.866, 1.491, 17.518], [4.749, 6.89, 19.636], [9.999, 5.21, 22.989], [6.001, 5.209, 21.388], [6.043, -0.042, 23.354], [0.636, 1.485, 19.267], [9.965, -0.419, 19.07], [8.851, 6.962, 23.415], [6.798, 9.33, 17.639], [8.854, -0.033, 23.415], [1.669, 8.309, 17.492], [8.852, 3.459, 23.41], [4.75, 8.706, 22.979], [0.857, 8.699, 19.245], [0.75, 8.704, 21.403], [9.287, 1.06, 16.362], [5.296, 0.018, 16.806], [7.254, 5.007, 17.357], [0.794, 3.462, 23.353], [7.317, 6.955, 19.338], [5.165, 1.028, 15.109], [9.261, 1.898, 18.816], [3.278, 8.707, 21.591], [9.74, 4.73, 18.212], [2.329, 5.17, 18.022], [3.378, 7.057, 18.057], [8.53, 1.712, 21.591], [0.794, -0.04, 23.353], [7.416, 6.961, 21.882], [9.359, 8.355, 14.376], [3.603, 6.958, 23.406], [10.002, 8.71, 22.99], [5.949, 5.249, 19.094], [8.529, 8.713, 21.604], [3.275, 5.209, 21.59], [8.452, 0.072, 17.886], [0.757, 1.709, 21.398], [4.358, 1.318, 18.091], [9.288, 1.27, 13.595], [0.749, 5.213, 21.401], [3.282, 1.708, 21.596], [6.044, 3.465, 23.354], [5.929, 1.93, 19.312], [3.603, -0.043, 23.41], [5.955, 8.555, 19.295], [1.533, 1.982, 17.564], [4.374, 8.934, 18.107], [1.685, 3.369, 19.74], [7.417, -0.038, 21.887], [2.054, 7.009, 19.779], [8.528, 5.212, 21.6], [6.043, 6.955, 23.349], [8.742, 6.478, 17.587], [7.414, 3.462, 21.881], [10.595, 1.522, 14.913], [4.75, 1.709, 22.986], [1.912, -0.071, 19.789], [6.004, 1.715, 21.403], [3.869, 3.552, 16.118], [0.793, 6.961, 23.363], [6.004, 8.705, 21.396], [2.165, 3.458, 21.881], [2.166, -0.042, 21.882], [5.533, 5.146, 15.448], [1.276, -0.127, 14.921], [3.882, 7.888, 14.844], [2.723, 7.24, 11.043], [3.205, 7.03, 15.906], [4.369, 9.21, 15.419], [2.103, 2.382, 14.432], [7.113, 0.99, 13.825], [2.812, 8.259, 13.818], [6.746, 3.556, 14.373], [10.084, 7.071, 19.024], [7.118, 2.541, 12.024], [4.884, 5.79, 17.444], [3.312, 0.411, 13.968], [7.557, 7.173, 15.829], [4.176, 6.214, 12.254], [5.035, 7.095, 14.198], [9.163, 8.705, 16.803], [8.294, 8.482, 15.441], [0.887, 8.276, 15.367], [7.366, 9.672, 15.204], [8.55, 3.16, 17.204]]}, "notes_on_the_results": {"known_limit": "Where our DFT code holds a lanthanide's 4f shell in the core, it uses pslibrary's PAW files with an added f projector. That projector was set by agreement with VASP, so a repeat in VASP isn't wholly independent. "}, "run_times": ["melt and quench of 2 cells with the learned potential PET-MAD, 64 runs (166 atoms): 2,420 to 5,360 s each on 4 vCPUs (AMD EPYC, Intel Xeon).", "r²SCAN relaxation in our DFT code, 128 runs (166 atoms): 146 to 1,028 s each on 16 vCPUs (AMD EPYC, Intel Xeon).", "HSE06 single point in our DFT code, 4 runs (166 atoms): 544 to 955 s each on 16 vCPUs (AMD EPYC, Intel Xeon)."]}